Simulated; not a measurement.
{"formula": "C14H12BrNO", "space_group": "P-1", "property": "Bader charges", "method": {"name": "r²SCAN+rVV10, with Bader's analysis of the density", "program": "our DFT code", "known_error": "In our tests on over 100 crystals, our DFT code's and VASP's mean charges of an element differed by 0.01 e in the median, and by about 0.3 e at most, in perchlorates, where our DFT code's match a calculation with all the electrons."}, "notes": ["Sites are numbered by element in the order of the structure's list, and are given only where an element's atoms differ by 0.05 e or more.", "A Bader charge is not an oxidation state: in a salt it's usually smaller, and in an alloy it also counts how the atoms share the space.", "Our own script averages the atoms' charges, and gives any maximum of the density on a bond between two like atoms of a non-metal or metalloid to those atoms.", "The remaining notes are on the crystal's structure and ground state.", "In a crystal of molecules, the gap in r²SCAN+rVV10 was typically 35 to 45% narrower than by G₀W₀ in our tests."], "structure": {"cell": {"a": 5.601, "b": 7.244, "c": 14.146, "alpha": 99.37, "beta": 91.84, "gamma": 95.56}, "sites": [["C", "2i", 0.0021, 0.266, 0.0785], ["C", "2i", 0.0292, 0.7936, 0.3028], ["C", "2i", 0.0302, 0.7164, 0.7493], ["C", "2i", 0.0549, 0.2581, 0.9061], ["C", "2i", 0.0764, 0.8104, 0.4008], ["C", "2i", 0.101, 0.3171, 0.1731], ["C", "2i", 0.0999, 0.2511, 0.5409], ["C", "2i", 0.1963, 0.2848, 0.7379], ["C", "2i", 0.2357, 0.8195, 0.9351], ["C", "2i", 0.2533, 0.3099, 0.8422], ["C", "2i", 0.2636, 0.8032, 0.7647], ["C", "2i", 0.3248, 0.3283, 0.581], ["C", "2i", 0.3664, 0.855, 0.8568], ["C", "2i", 0.3727, 0.3443, 0.6788], ["H", "2i", -0.002, 0.1067, 0.8843], ["H", "2i", 0.0486, 0.3277, 0.3226], ["H", "2i", 0.1015, 0.6681, 0.1083], ["H", "2i", 0.0607, 0.2365, 0.4644], ["H", "2i", 0.169, 0.842, 0.2588], ["H", "2i", 0.2509, 0.8717, 0.4323], ["H", "2i", 0.2827, 0.3858, 0.1841], ["H", "2i", 0.306, 0.3692, 0.0179], ["H", "2i", 0.321, 0.8562, 1.0064], ["H", "2i", 0.4632, 0.375, 0.5359], ["H", "2i", 0.4526, 0.5968, 0.2894], ["H", "2i", 0.4506, 0.0795, 0.132], ["O", "2i", 0.4538, 0.3717, 0.8772], ["N", "2i", 0.139, 0.3009, 0.0042], ["Br", "2i", 0.4435, 0.8462, 0.657]], "relaxed_in": "r²SCAN+rVV10", "starting_structure": "a measured one from the Crystallography Open Database"}, "values": {"mean_charges_e": {"C": 0.11, "H": 0.1, "O": -1.2, "N": -1.3, "Br": -0.12}, "charges_of_unlike_sites_e": {"C1": 0.48, "C2": -0.04, "C3": 0.01, "C4": 0.37, "C5": -0.03, "C6": -0.04, "C7": -0.04, "C8": -0.02, "C9": -0.03, "C10": 1.01, "C11": -0.12, "C12": -0.03, "C13": 0.0, "C14": -0.02, "H1": 0.06, "H2": 0.06, "H3": 0.08, "H4": 0.05, "H5": 0.06, "H6": 0.06, "H7": 0.07, "H8": 0.46, "H9": 0.06, "H10": 0.05, "H11": 0.07, "H12": 0.06}, "mean_basin_volumes_Å3": {"C": 10.1, "H": 6.0, "O": 17.6, "N": 13.2, "Br": 35.0}}, "ground_state": {"method": "r²SCAN+rVV10", "program": "our DFT code", "energy_above_hull_meV_per_atom": 232, "magnetic_order": "none"}, "notes_on_the_results": {"notes": ["The remaining notes are on the crystal's structure and ground state.", "Its volume ends 7% smaller than in the measured structure from which it began. The calculation leaves out thermal and zero-point expansion."]}, "run_times": {"this_property": ["Our DFT code, r²SCAN+rVV10 single point with Bader charges (58 atoms, 80 k-points): 29 s on 16 vCPUs (AMD EPYC)."]}}